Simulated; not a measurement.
{"formula": "La5Mg4In", "space_group": "P4/mmm", "property": "plasma frequency and Fermi velocity", "method": {"name": "r²SCAN", "program": "The DFT code and BoltzTraP2 26.3.1", "known_error": "In our tests on 28 metals, its plasma frequencies missed the measured ones by 13% in the median and were mostly too high, most of all in the magnets Fe and FeSn, at 1.7 and 2.6 times the measured."}, "notes": ["BoltzTraP2 interpolated the bands from 180 irreducible k-points. The sums over the Fermi surface are at 300 K, without spin–orbit coupling. The plasma frequency is Drude's, unscreened. All electrons are taken to have one mean free path λ, which isn't calculated. Correlations that make electrons heavier are left out.", "These are the figures of the magnetic order that is given, and can change much with that order."], "caution": "The crystal's structure or ground state is in some doubt; see the notes after the results.", "structure": {"cell": {"a": 3.982, "c": 19.841}, "sites": [["La", "1a", 0, 0, 0], ["La", "2g", 0, 0, 0.2019], ["La", "2g", 0, 0, 0.4024], ["Mg", "2h", 0.5, 0.5, 0.1008], ["Mg", "2h", 0.5, 0.5, 0.2996], ["In", "1d", 0.5, 0.5, 0.5]], "relaxed_in": "r²SCAN", "starting_structure": "a calculated one from the Alexandria database"}, "values": {"plasma_frequency_eV": 2.58, "rms_fermi_velocity_1e5_m_per_s": 2.75, "resistivity_times_mean_free_path_1e-16_ohm_m2": 23.7, "lowest_plasma_frequency_eV": 1.72, "highest_plasma_frequency_eV": 2.92, "resistivity_times_mean_free_path_along_best_axis_1e-16_ohm_m2": 18.4, "resistivity_times_mean_free_path_along_worst_axis_1e-16_ohm_m2": 55.2, "spin_polarisation_of_current_percent": 1}, "ground_state": {"method": "r²SCAN", "program": "dft", "energy_above_hull_meV_per_atom": 21, "magnetic_order": "ferrimagnetic", "kind_of_order_is_decided_in_this_method": false}, "notes_on_the_results": {"notes": ["The plasma frequency is 2.92 eV in the ab plane and 1.72 along c, with a root mean square of 2.58.", "The resistivity times λ is 18.4 × 10⁻¹⁶ Ω m² in the ab plane and 55.2 along c, with a harmonic mean of 23.7.", "The mean plasma frequency is 1.84 eV for the spin of the positive moments and 1.81 eV for the spin of the negative moments, which add in squares. In these sums the two spins have 0.56 and 0.50 states per eV and atom, with root-mean-square velocities of 2.70 and 2.81 × 10⁵ m/s. With one relaxation time, the current's spin polarisation is 1%, in favour of the spin of the positive moments.", "The remaining notes are on the crystal's structure and ground state.", "The magnetic order is undecided, since the lowest states are too close to rank with confidence. DFT often gives a metal weak moments that the real one lacks, so this one's may not be real."]}, "run_times": {"this_property": ["r²SCAN single point with band energies, 5 runs (10 atoms, 324 k-points, spin-polarised): from 20 s (bands at 40 k-points) to 47 s (bands at 320 k-points) on 16 vCPUs (AMD EPYC), summing to 2.6 min.", "BoltzTraP2, band interpolation and Boltzmann transport, 3 runs (10 atoms, 22 bands): from 6 s (40 irreducible k-points) to 6 s (180 irreducible k-points) on 4 vCPUs (AMD EPYC), summing to 18 s.", "Together these used 42 vCPU-minutes."]}}